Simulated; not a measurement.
{"formula": "Ni2Pd2SnSi", "space_group": "P4mm", "property": "orbital make-up of the electronic states", "method": {"name": "r²SCAN, with Löwdin's projections of the states", "program": "our DFT code", "known_error": "In our tests on 61 crystals, our DFT code and VASP agreed within 0.05 eV on a centre and 1 point on a share nine times in ten, but another choice of orbitals often changes a share by 10 to 60% of itself, and typically moves a centre by 0.1 eV, or by 0.3 for an early metal's d and 0.7 for a metal's p."}, "notes": ["Our DFT code projects the states on free atoms' orbitals, made orthogonal by Löwdin's method, and our own script averages over energy, so counts and shares are approximate.", "A shell's centre is the mean energy of the middle 80% of its filled states, over all its element's atoms, and its marks are the means around their 10% and 90% points. Its count includes its share of the bonds, so a formally empty shell has one too.", "Energies are from the Fermi level, and states are counted down to −12 eV, or −17 for Sn 5s, Sn 5p and Si 3p. A shell may have gaps between its marks, so its centre is a mean and needn't be a level. Weight in a distant band can pull a mark far out, and the centre too.", "Densities of states are of both spins, and are converged to about 5%, except beside narrow peaks and in dips. Those at the Fermi level are averaged over about 0.1 eV, so beside a steep edge they take in its tail.", "The rest of the states lies in shells that aren't named, such as most elements' outer s, or in no orbital, as between the atoms. Most metals' empty p shells aren't projected on, so their neighbours' counts and shares take in part of that weight.", "These states are calculated without spin–orbit coupling, which would split Sn 5p."], "structure": {"cell": {"a": 3.623, "c": 6.515}, "sites": [["Ni", "2c", 0.5, 0, 0], ["Pd", "1a", 0, 0, 0.3147], ["Pd", "1b", 0.5, 0.5, 0.5716], ["Sn", "1a", 0, 0, 0.7242], ["Si", "1b", 0.5, 0.5, 0.211]], "relaxed_in": "r²SCAN", "starting_structure": "a calculated one from the Open Quantum Materials Database"}, "values": {"filled_shells": {"Ni 3d": {"electrons_per_atom": 8.9, "centre_eV": -2.47, "lower_mark_eV": -4.4, "upper_mark_eV": -1.4}, "Pd 4d": {"electrons_per_atom": 9.3, "centre_eV": -3.94, "lower_mark_eV": -5.8, "upper_mark_eV": -2.2}, "Sn 5s": {"electrons_per_atom": 1.4, "centre_eV": -8.74, "lower_mark_eV": -10.5, "upper_mark_eV": -3.2}, "Sn 5p": {"electrons_per_atom": 2.8, "centre_eV": -4.34, "lower_mark_eV": -7.0, "upper_mark_eV": -1.5}, "Si 3p": {"electrons_per_atom": 2.9, "centre_eV": -4.97, "lower_mark_eV": -6.8, "upper_mark_eV": -1.8}}, "states_at_the_fermi_level_per_eV_per_atom": 0.19, "mean_states_per_eV_per_atom_in_ranges_from_the_fermi_level": {"−1.5 to 0 eV": 0.41, "−0.3 to 0 eV": 0.12, "0 to 0.3 eV": 0.39, "0 to 1.5 eV": 0.45}, "shares_at_the_fermi_level_percent": {"Ni 3d": 37, "Si 3p": 17, "Sn 5p": 16, "Pd 4d": 15, "Sn 5s": 3, "the rest": 12}, "states_at_the_fermi_level_per_eV_per_atom_of_its_element": {"Ni 3d": 0.22, "Pd 4d": 0.084, "Sn 5s": 0.031, "Sn 5p": 0.18, "Si 3p": 0.2}}, "ground_state": {"method": "r²SCAN", "program": "our DFT code", "energy_above_hull_meV_per_atom": 69, "magnetic_order": "none"}, "notes_on_the_results": {"notes": ["Within 1.5 eV of the Fermi level the density of states, per eV and atom and averaged over about 0.1 eV, is highest (1.63) at the lower end of that range. Within 1.5 eV of the Fermi level it is lowest (0.098) at −0.30 eV."]}, "run_times": {"this_property": ["Our DFT code, r²SCAN single point with density of states (6 atoms, 600 k-points, 3,240-point k-mesh for the density of states): 61 s on 4 vCPUs (AMD EPYC)."]}}